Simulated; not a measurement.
{"formula": "Cu3Sb", "space_group": "Pmmn", "property": "surface energy and work function", "of": {"face": "(0 1 1)", "termination": "Cu, with Cu at 0.40 Å and Cu at 1.18 Å beneath it as cut"}, "method": {"name": "r²SCAN on a slab", "program": "dft", "known_error": "In our r²SCAN tests, work functions were 0.2 eV too low on average and up to 0.7 (37 faces of 16 crystals), and five elements' mean surface energies within 21% of measurement; compounds' are untested."}, "notes": ["The surface stress is rough: in our test on one face of a metal, it went from 0.8 to 1.9 N/m with the mesh and the thickness.", "The cut breaks 38.1 Cu–Cu (2.57 to 2.68 Å) and 19.0 Cu–Sb (2.74 to 2.92 Å) bonds per nm², for the two new faces together.", "The slab is bare and stoichiometric. A learned potential (PET-OMat) chose its cut and starting positions, from which r²SCAN relaxed it, with its middle held. A reconstruction may have been missed, and no other thickness was tried.", "The values leave out spin–orbit coupling.", "The remaining notes are on the crystal's structure and ground state.", "A real form can lie above another if it is made at high pressure or temperature. DFT can also misrank two forms, as r²SCAN puts rutile above anatase, and hcp Co above bcc."], "caution": "Some of these results are doubtful; see the notes after them.", "structure": {"origin_choice": 2, "cell": {"a": 4.243, "b": 5.447, "c": 5.054}, "sites": [["Cu", "2a", 0.25, 0.25, 0.2171], ["Cu", "4e", 0.25, 0.504, 0.6452], ["Sb", "2b", 0.25, 0.75, 0.1594]], "relaxed_in": "r²SCAN", "starting_structure": "a calculated one from the Materials Project", "slab": {"atoms": 24, "thickness_A": 11.1, "surface_cell": {"a": 4.24, "b": 7.43, "gamma": 90.0}}}, "values": {"surface_energy_J_per_m2": 0.57, "work_function_eV": 4.78, "tensile_surface_stress_averaged_over_directions_N_per_m": 0.9, "outer_atoms_move_out_from_slab_middle_A": {"Cu": -0.67}}, "ground_state": {"method": "r²SCAN", "program": "dft", "energy_above_hull_meV_per_atom": 101, "magnetic_order": "none"}, "notes_on_the_results": {"notes": ["Relaxing forms new Cu–Cu bonds of 2.38 Å in place of severed ones.", "It moves Cu atoms by up to 2.9 Å, so the values are of a face that has rearranged, and may no longer end as it was cut.", "Another cut of this face gives 0.73 J/m².", "The remaining notes are on the crystal's structure and ground state.", "Another structure of this formula, one built by analogy with a form of Cu₃As, in space group I-43d, lies 11 meV per atom below the crystal."]}, "run_times": {"this_property": ["The learned potential PET-OMat, first guess at the structure, which DFT may not use (8 atoms): 12 s on 4 vCPUs (Intel Xeon).", "The learned potential PET-OMat, screening and relaxations of candidate slabs, 3 runs (at most 112 atoms): from 69 s (1 face) to 2.8 min (12 faces) on 16 vCPUs, summing to 5.3 min.", "r²SCAN relaxation in a fixed cell (24 atoms, 63 k-points, cell with vacuum, 4 steps): 55 s on 4 vCPUs (AMD EPYC 9R45).", "r²SCAN single point (24 atoms, 130 k-points, cell with vacuum): 24 s on 16 vCPUs (AMD EPYC).", "r²SCAN single point, 2 runs (8 atoms): 35 s (1,716 k-points) and 39 s (1,690 k-points) on 4 vCPUs.", "r²SCAN relaxation in a fixed cell (24 atoms, 72 k-points, cell with vacuum, 5 steps): 4.8 min on 4 vCPUs (Intel Xeon Platinum 8488C).", "r²SCAN relaxation in a fixed cell, 2 runs (24 atoms, 45 k-points, cell with vacuum): 29 s (5 steps) and 36 s (4 steps) on 16 vCPUs.", "r²SCAN single point (24 atoms, 143 k-points, cell with vacuum): 5.8 min on 4 vCPUs (Intel Xeon Platinum 8124M).", "r²SCAN single point, 3 runs: from 30 s (8 atoms, 1,872 k-points) to 50 s (24 atoms, 104 k-points, cell with vacuum) on 16 vCPUs, summing to 1.9 min.", "Together these used 3.2 vCPU-hours.", "These runs were for 4 cuts of its faces together."]}}